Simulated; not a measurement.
{"formula": "LiZn(CO3)(OH)", "space_group": "Pmn2_1", "property": "point defect", "of": {"defect": "Cu on Zn's site"}, "method": {"name": "r²SCAN supercell at one k-point, searched from several starting structures in PBEsol, corrected for its size, and set against HSE06's band edges", "program": "VASP 6.6.1, with our DFT code for the band edges and the permittivity, and pydefect 0.10.1 for the correction", "known_error": "Twenty-nine levels of Ti to Cu, nearly all in tetrahedral semiconductors, were 0.2 eV from measured ones on average, but both in gaps of over 3.5 eV were 0.8 too high; formation energies were 0.5 eV off for Schottky and Frenkel pairs, nearly all in halides, and a like calculation of neutral oxygen vacancies was 0.8 eV off."}, "notes": ["Charges from +1 to −3 were calculated, in a supercell of 96 atoms whose images lie 10.6 Å apart. There, at one mean-value k-point, away from Γ, VASP relaxed 18 defect structures with PBEsol, and then, with r²SCAN, the best at each charge that the defect held. A relaxation stops, often at its first step in the second functional, once it is predicted to gain under 4 meV more in the first or 8 meV in the second, and that gain is counted. One that runs out of steps may have up to 50 meV left. The size correction (after Kumagai and Oba) uses a static permittivity of 4.6 to 7.7 by axis.", "Each charge's spin was chosen at a k-point that splits degenerate levels, and in PBEsol unless another came close there, so a higher one may be the true one. Only the nearest neighbours are listed, so longer bonds may be left out.", "The remaining notes are on the crystal's structure and ground state.", "The gap in r²SCAN is typically 20 to 30% too narrow, by our tests."], "caution": "Some of these results are doubtful; see the notes after them.", "structure": {"cell": {"a": 3.305, "b": 5.292, "c": 9.531}, "sites": [["Li", "2a", 0, 0.1668, 0], ["Zn", "2a", 0, 0.4295, 0.338], ["H", "2a", 0, 0.6283, 0.029], ["C", "2a", 0, 0.9413, 0.2715], ["O", "2a", 0, 0.1485, 0.1996], ["O", "2a", 0, 0.5258, 0.9436], ["O", "2a", 0, 0.728, 0.2079], ["O", "2a", 0, 0.9549, 0.4061]], "relaxed_in": "r²SCAN", "starting_structure": "a calculated one from the Open Quantum Materials Database"}, "values": {"stable_charges": null, "transition_levels": null, "formation_energy_with_fermi_level_at_valence_band_top_eV": null, "formation_energy_with_fermi_level_in_mid_gap_eV": null}, "ground_state": {"method": "r²SCAN", "program": "our DFT code", "energy_above_hull_meV_per_atom": 0, "magnetic_order": "none"}, "notes_on_the_results": {"notes": ["The band edges are HSE06's, by our DFT code, 5.9 eV apart. Aligned by the mean electrostatic potential, HSE06's valence-band top lies 0.94 eV below r²SCAN's, and its conduction-band bottom 0.46 eV above r²SCAN's, whose gap is 4.52 eV with the supercell's settings. Unless it is said below, a deep level stays put while those edges move, so its depth changes by that edge's shift.", "The defect's levels aren't settled, since at a charge of +1 a run didn't finish or didn't settle.", "The study goes on without counting those runs of the defect, so none of the numbers below is settled. As the Fermi level rises through the gap, the defect's charge goes from +1 to 0, then −1. (+1/0) lies 0.66 eV above the valence-band top and 5.27 eV below the conduction-band bottom. (0/−1) lies 3.92 eV above the valence-band top and 2.01 eV below the conduction-band bottom. A missing state could only deepen the acceptor level.", "At a charge of −1, it has 4 O at 2.01 to 2.19 Å, where Zn had 4 O at 1.95 to 2.01 Å, and lies 0.3 Å off the site. At a charge of 0, with one unpaired electron and 69% of the atoms' spin on one Cu, it has 5 O at 1.97 to 2.16 Å, where Zn had 4 O at 1.95 to 2.01 Å. At a charge of +1, it has 5 O at 1.88 to 2.08 Å, where Zn had 4 O at 1.95 to 2.01 Å.", "Formation energy, not settled: 0.56 eV with the Fermi level in mid-gap (−0.10 eV at the valence-band top and −1.45 eV at the conduction-band bottom), under the conditions of growth that favour the defect most, with chemical potentials, counted from the elements at 0 K, of 0.00 eV for Cu and −1.84 eV for Zn, in equilibrium with solid Li₂CO₃ from the Materials Project, solid ZnCO₃ from the Materials Project, solid CuO from the Materials Project and solid H₂O from the Materials Project. Where the energy is below zero, the defect would form until it had moved the Fermi level.", "At a charge of −1 the defect can capture a hole from the valence-band top, which frees 3.92 eV. Its luminescence isn't settled, since its levels aren't, so these numbers are only for information. The atoms then move, by 4.4 amu^½ Å in mass-weighted distance, and give 1.22 eV to phonons, so the emission peaks at 2.69 eV. Of that relaxation, 0.45 eV is the correction for the cell's size, mostly for the ions' polarisation beyond it. The motion and its forces are only those within the cell. By the forces that set off that motion, the phonons' mean energy is 81 meV, and so the Huang–Rhys factor is 15. That makes the band 0.74 eV wide at half its height in the cold, and 0.78 eV at 300 K. The two states' parabolas cross 1.5 eV up, which is the classical barrier to capture without light. Any error in HSE06's gap passes into these energies.", "At a charge of +1 at least one starting structure didn't settle, or rearranged the whole cell, and is left out. Where Cu has a partly filled d or f shell, its levels are less sure, since r²SCAN misplaces such a shell. (+1/0) lies inside r²SCAN's own valence band, and is in the gap only if it really stays put while that edge moves to HSE06's."]}, "run_times": {"this_property": ["Our DFT code, r²SCAN single point (16 atoms, 60 k-points): 9 s on 4 vCPUs (Intel Xeon).", "Our DFT code, HSE06 single point with band energies (16 atoms, 30 k-points, bands at 3 k-points): 36 s on 16 vCPUs (AMD EPYC).", "Our DFT code, r²SCAN single point with band energies (16 atoms, 150 k-points, bands at 4 k-points): 14 s on 4 vCPUs (Intel Xeon).", "Our DFT code, r²SCAN DFPT Γ-point phonons, permittivity and Born charges with their ground state (16 atoms, 60 k-points, further k-points of its own for the field's response): 35 s on 16 vCPUs (AMD EPYC).", "pydefect, finite-size charge corrections, 15 runs: 2 to 4 s each on 4 vCPUs, summing to 42 s.", "Its runs, timed or not, include those on the perfect crystal, and any on an element, but not those behind its hull of competing phases."]}}